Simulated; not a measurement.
{"formula": "Sr2AcSbO6", "space_group": "P2_1/c", "property": "Bader charges", "method": {"name": "r²SCAN, with Bader's analysis of the density", "program": "our DFT code", "known_error": "In our tests on over 100 crystals, our DFT code's and VASP's mean charges of an element differed by 0.01 e in the median, and by about 0.3 e at most, in perchlorates, where our DFT code's match a calculation with all the electrons."}, "notes": ["A Bader charge is not an oxidation state: in a salt it's usually smaller, and in an alloy it also counts how the atoms share the space.", "Our own script averages the atoms' charges, and gives any maximum of the density on a bond between two like atoms of a non-metal or metalloid to those atoms.", "The values leave out spin–orbit coupling.", "The remaining notes are on the crystal's structure and ground state.", "The gap in r²SCAN is typically 20 to 30% too narrow, by our tests."], "values": {"mean_charges_e": {"Sr": 1.61, "Ac": 2.24, "Sb": 3.02, "O": -1.41}, "mean_basin_volumes_Å3": {"Sr": 17.2, "Ac": 21.2, "Sb": 9.1, "O": 15.3}}, "structure": {"cell": {"a": 5.944, "b": 6.157, "c": 10.367, "beta": 124.53}, "sites": [["Sr", "4e", 0.2612, 0.0469, 0.7469], ["Ac", "2a", 0, 0, 0], ["Sb", "2d", 0.5, 0, 0.5], ["O", "4e", 0.1747, 0.0489, 0.2795], ["O", "4e", 0.2755, 0.6786, 0.0478], ["O", "4e", 0.3937, 0.2318, 0.0652]], "relaxed_in": "r²SCAN", "starting_structure": "a calculated one from the Alexandria database"}, "ground_state": {"method": "r²SCAN", "program": "our DFT code", "energy_above_hull_meV_per_atom": 15, "magnetic_order": "none"}, "run_times": {"this_property": ["Our DFT code, r²SCAN single point with Bader charges (20 atoms, 120 k-points): 23 s on 16 vCPUs (Intel Xeon)."]}}